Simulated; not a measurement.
{"formula": "Ni6Pt5", "space_group": "P1", "property": "relaxed structure and formation energy", "method": {"name": "r²SCAN", "program": "dft", "known_error": "On magnetic metals in our tests, it missed measured formation enthalpies by 0.08 eV per atom and volumes by 2% on average. Its competing phases and elements may have used one too. Put on one zero, their energies agreed within 0.13 meV per atom in nine of ten, but about one magnetic run in fifty ended in another state."}, "notes": ["A learned potential took the relaxation's first steps, and DFT finished it. No distortion of lower symmetry was looked for, except any that an order of spins or orbitals brings, so the crystal may be unstable against one.", "The values with spin–orbit coupling rest on a further run, with no atom moved and the spins started along c. All the others leave it out.", "The hull is built from a list of measured and predicted phases of these elements, in the same method. Most of those were relaxed by a learned potential and then loosely by DFT, which in a few left the potential's cell as it was.", "In our tests the cohesive energies of 22 transition metals missed by 0.4 eV per atom on average, and a compound carries its elements' errors in proportion.", "The states at the Fermi level are averaged over about 0.1 eV.", "A label such as Ni1 counts that element's sites, in the structure's order.", "The formation energy is relative to ferromagnetic fcc Ni and fcc Pt.", "Our list of phases has no other structure of this formula, so none was compared.", "r²SCAN can give a metal moments that are too large, or that the real one lacks, and can choose the wrong order."], "values": {"formation_energy_eV_per_atom": -0.093, "energy_above_hull_meV_per_atom": 31, "cohesive_energy_eV_per_atom": 5.21, "band_gap_eV": 0.0, "states_at_fermi_level_per_eV_per_atom": 0.73, "unenhanced_sommerfeld_coefficient_mJ_per_K2_per_mol_of_atoms": 1.72, "density_g_per_cm3": 15.39, "volume_Å3_per_atom": 13.02, "magnetic_order": "ferromagnetic", "kind_of_order_is_decided_in_this_method": true, "net_moment_μB_per_formula_unit": 6.97, "formation_energy_with_spin_orbit_eV_per_atom": -0.086, "band_gap_with_spin_orbit_eV": 0.0, "states_at_fermi_level_with_spin_orbit_per_eV_per_atom": 0.81, "dimensions_of_bonding": 3, "is_polar": true, "nearest_neighbours_Å": {"Ni–Pt": 2.54, "Ni–Ni": 2.57}, "neighbours": {"Ni1, Ni4 and Ni5": "7 Pt at 2.58 to 2.75 Å and 5 Ni at 2.57 to 2.73 Å [cuboctahedron]", "Ni2 and Ni3": "6 Pt at 2.54 to 2.69 Å and 6 Ni at 2.58 to 2.73 Å [cuboctahedron]", "Ni6": "7 Ni at 2.57 to 2.67 Å and 5 Pt at 2.58 to 2.70 Å [cuboctahedron]", "Pt1 and Pt5": "7 Ni at 2.54 to 2.75 Å and 5 Pt at 2.61 to 2.78 Å [cuboctahedron]", "Pt2 and Pt3": "8 Ni at 2.57 to 2.70 Å and 4 Pt at 2.66 to 2.78 Å [cuboctahedron]", "Pt4": "8 Ni at 2.55 to 2.70 Å and 4 Pt at 2.66 to 2.77 Å [cuboctahedron]"}, "lowest_mixture_of_other_formulas": [{"formula": "NiPt", "space_group": "P4/mmm", "share_of_atoms": 0.818, "formation_energy_eV_per_atom": -0.132, "structure_is_from": "the Materials Project"}, {"formula": "Ni3Pt", "space_group": "Pm-3m", "share_of_atoms": 0.182, "formation_energy_eV_per_atom": -0.09, "structure_is_from": "the Materials Project"}], "energy_above_that_mixture_meV_per_atom": 31}, "structure": {"cell": {"a": 4.531, "b": 5.943, "c": 5.954, "alpha": 107.84, "beta": 104.86, "gamma": 98.08}, "sites": [["Ni", "1a", 0, 0, 0], ["Ni", "1a", 0.0891, 0.8124, 0.3644], ["Ni", "1a", 0.1842, 0.6329, 0.7233], ["Ni", "1a", 0.2741, 0.4515, 0.0983], ["Ni", "1a", 0.3632, 0.2691, 0.4517], ["Ni", "1a", 0.6273, 0.7189, 0.5412], ["Pt", "1a", 0.4492, 0.0703, 0.8085], ["Pt", "1a", 0.5277, 0.8988, 0.1806], ["Pt", "1a", 0.7371, 0.552, 0.9091], ["Pt", "1a", 0.8248, 0.3742, 0.2829], ["Pt", "1a", 0.9204, 0.1826, 0.638]], "relaxed_in": "r²SCAN", "before_relaxation": {"source": "a calculated one from the Alexandria database", "space_group": "P1", "cell": {"a": 4.584, "b": 5.965, "c": 5.974, "alpha": 107.61, "beta": 104.91, "gamma": 97.82}, "sites": [["Ni", "1a", 0, 0, 0], ["Ni", "1a", 0.0859, 0.8139, 0.3608], ["Ni", "1a", 0.179, 0.6347, 0.7195], ["Ni", "1a", 0.2723, 0.4505, 0.0916], ["Ni", "1a", 0.3596, 0.272, 0.4472], ["Ni", "1a", 0.6296, 0.7199, 0.5377], ["Pt", "1a", 0.4487, 0.0733, 0.8071], ["Pt", "1a", 0.5255, 0.8982, 0.1815], ["Pt", "1a", 0.7278, 0.5527, 0.8996], ["Pt", "1a", 0.8251, 0.3725, 0.2758], ["Pt", "1a", 0.9165, 0.1801, 0.6352]]}}, "notes_on_the_results": {"notes": ["The relaxed crystal is itself among the listed phases, one from Alexandria."]}, "run_times": {"relaxation_and_ground_state": ["The learned potential PET-OMat, first guess at the structure, which DFT may not use (11 atoms): 6 s on 4 vCPUs (AMD EPYC).", "r²SCAN single point, 19 runs: from 44 s (11 atoms, 80 k-points, spin-polarised) to 18 min (22 atoms, 168 k-points, spin-polarised, light settings) on 4 vCPUs, summing to 83 min.", "r²SCAN single point, 4 runs (spin-polarised): from 7 s (22 atoms, 180 k-points, light settings) to 8 s (44 atoms, 96 k-points, light settings) on one H100 GPU, summing to 29 s.", "r²SCAN single point, 6 runs (22 atoms, spin-polarised): from 49 s to 3.4 min (both of those: 180 k-points, light settings) on 16 vCPUs (AMD EPYC), summing to 11 min.", "r²SCAN relaxation, 2 runs (spin-polarised, 5 steps): 83 s (11 atoms, 288 k-points) and 2.2 min (22 atoms, 144 k-points) on 16 vCPUs.", "r²SCAN single point, 5 runs (spin-polarised, light settings): from 5.0 min (11 atoms, 336 k-points) to 35 min (22 atoms, 168 k-points) on 4 vCPUs, summing to 83 min.", "r²SCAN single point, 6 runs (spin-polarised, light settings): from 1.8 min (11 atoms, 336 k-points) to 17 min (22 atoms, 180 k-points) on 32 vCPUs, summing to 30 min.", "r²SCAN single point, 15 runs (spin-polarised, light settings): from 73 s (11 atoms, 336 k-points) to 4.8 min (22 atoms, 180 k-points) on one H100 GPU, summing to 31 min.", "r²SCAN single point, with its SCF unconverged, 18 runs (spin-polarised, light settings): from 11 min (11 atoms, 336 k-points) to 78 min (22 atoms, 168 k-points) on 4 vCPUs, summing to 8.8 h.", "r²SCAN single point, with its SCF unconverged (22 atoms, 180 k-points, spin-polarised, light settings): 16 min on 16 vCPUs (AMD EPYC).", "r²SCAN single point with band energies (11 atoms, 693 k-points, bands at 402 k-points, spin-polarised): 9 s on one H100 GPU.", "r²SCAN single point with band energies (11 atoms, 693 k-points, bands at 402 k-points, spin-polarised): 2.0 min on 16 vCPUs (AMD EPYC).", "r²SCAN single point with density of states (11 atoms, 144 k-points, 1,152-point k-mesh for the density of states, spin-polarised): 4.9 min on 4 vCPUs (Intel Xeon Platinum 8259CL).", "r²SCAN+SOC single point with density of states (11 atoms, 144 k-points, 1,152-point k-mesh for the density of states): 1.8 min on one H100 GPU.", "Together these used 71 vCPU-hours and 33 min of an H100."]}}